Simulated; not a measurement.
{"formula": "BaTe", "space_group": "Fm-3m", "property": "lattice thermal conductivity", "of": {"temperature_K": 300}, "method": {"name": "the phonons' Boltzmann equation with three-phonon, four-phonon and isotope scattering, and wave-like tunnelling between branches, on forces from r²SCAN+rVV10", "program": "The DFT code, phono3py 4.13 and FourPhonon 1.3, with our own scripts for the force constants", "known_error": "In our test of r²SCAN near 300 K on 44 crystals that are bonded in three dimensions, it lay typically 13% above single crystals' measured values and 50% above polycrystals', and one in ten was off by a factor of 2."}, "notes": ["The conductivity is a mean over directions, for the perfect lattice as it is at 0 K, whether or not that survives to this temperature.", "The force constants were fitted to the forces in 72 randomly displaced supercells, with Born charges found by perturbation theory with r²SCAN.", "The strongest bonds set the cubic forces' share, which says little of a loosely held atom.", "The carriers' medians are weighted by the heat that each mode carries, and that of the free path needn't be the product of the other two. These medians follow whichever modes still carry the heat, so more scattering can raise them.", "Branches are counted from the lowest at each wavevector.", "The phonons' mesh has 9,261 wavevectors, and a listed mode's share of the heat is that of all its equivalent wavevectors together. The modes nearest Γ also stand for the longer waves that the mesh misses, so their shares, and those of the lowest frequencies, depend on the mesh. The four-phonon rates are sampled at random, so the lifetime and share of a mode that is scattered mostly that way can be far off.", "The grains' walls are taken to scatter every phonon.", "Wavevectors q are in the reciprocal axes of the conventional cell.", "The values leave out spin–orbit coupling.", "The remaining notes are on the crystal's structure and ground state.", "The gap in r²SCAN+rVV10 is typically 20 to 30% too narrow, by our tests.", "With spin–orbit coupling a gap in r²SCAN+rVV10 is usually too narrow, so it needn't be nearer the real one than the gap without."], "values": {"conductivity_W_per_m_K": 9.8, "isotopically_pure_conductivity_W_per_m_K": 10, "conductivity_in_100_nm_grains_W_per_m_K": 6.6, "frequency_below_which_heat_is_carried_in_100_nm_grains_cm-1": {"50%": 60, "90%": 92}, "percent_of_heat_by_the_lowest_three_branches_in_100_nm_grains": 86, "lattice_thermal_diffusivity_mm2_per_s": 10, "isochoric_heat_capacity_MJ_per_m3_K": 0.95, "heat_carriers": {"median_free_path_nm": 39, "median_speed_km_per_s": 1.8, "median_lifetime_ps": 16, "percent_of_heat_capacity_that_carries_half_the_heat": 12}, "frequency_below_which_heat_is_carried_cm-1": {"50%": 55, "90%": 88}, "percent_of_heat_by_frequency_cm-1": {"0 to 10": 4, "10 to 20": 6, "20 to 30": 8, "30 to 40": 9, "40 to 50": 15, "50 to 60": 17, "60 to 70": 14, "70 to 80": 11, "80 to 90": 9, "90 to 100": 5, "over 100": 4}, "percent_of_heat_by_branch": {"1": 31, "2": 27, "3": 31, "4": 6, "5": 2, "6": 3}, "modes_that_carry_the_most_heat": [{"branch": 3, "at": "q = (1/21, 1/21, 1/21)", "equivalent_wavevectors": 8, "frequency_cm-1": 12, "speed_km_per_s": 3.1, "lifetime_ps": 300, "percent_of_heat": 2.2}, {"branch": 1, "at": "q = (2/21, 2/21, 0)", "equivalent_wavevectors": 12, "frequency_cm-1": 10, "speed_km_per_s": 1.5, "lifetime_ps": 570, "percent_of_heat": 1.2}, {"branch": 2, "at": "q = (2/21, 0, 0)", "equivalent_wavevectors": 6, "frequency_cm-1": 7, "speed_km_per_s": 1.5, "lifetime_ps": 880, "percent_of_heat": 1.1}, {"branch": 1, "at": "q = (2/21, 0, 0)", "equivalent_wavevectors": 6, "frequency_cm-1": 7, "speed_km_per_s": 1.5, "lifetime_ps": 880, "percent_of_heat": 1.1}, {"branch": 1, "at": "q = (4/21, 2/21, 0)", "equivalent_wavevectors": 24, "frequency_cm-1": 15, "speed_km_per_s": 1.4, "lifetime_ps": 290, "percent_of_heat": 0.9}, {"branch": 1, "at": "q = (5/21, 1/7, 1/21)", "equivalent_wavevectors": 48, "frequency_cm-1": 21, "speed_km_per_s": 1.9, "lifetime_ps": 61, "percent_of_heat": 0.6}, {"branch": 1, "at": "q = (1/3, 1/7, 1/21)", "equivalent_wavevectors": 48, "frequency_cm-1": 26, "speed_km_per_s": 1.6, "lifetime_ps": 59, "percent_of_heat": 0.5}, {"branch": 3, "at": "q = (2/21, 2/21, 0)", "equivalent_wavevectors": 12, "frequency_cm-1": 21, "speed_km_per_s": 3.2, "lifetime_ps": 46, "percent_of_heat": 0.5}], "heat_capacity_weighted_anharmonic_linewidth_percent_of_frequency": 0.86, "cubic_forces_at_classical_thermal_displacements_percent_of_harmonic": 20, "four_phonon_percent_of_heat_carrying_phonons_scattering": 20, "tunnelling_percent_of_conductivity": 0}, "structure": {"cell": {"a": 7.016}, "sites": [["Ba", "4a", 0, 0, 0], ["Te", "4b", 0.5, 0.5, 0.5]], "relaxed_in": "r²SCAN+rVV10", "starting_structure": "a measured one from the Crystallography Open Database"}, "ground_state": {"method": "r²SCAN+rVV10", "program": "dft", "energy_above_hull_meV_per_atom": 0, "magnetic_order": "none"}, "notes_on_the_results": {"notes": ["The conductivity would be 45% higher without four-phonon scattering, and 10% lower in the relaxation-time approximation. The rise without four-phonon scattering is more than those collisions' share suggests, partly since it rests on modes with little other scattering, which are sampled coarsely.", "Our own correction for the longest sound waves, which phono3py's mesh samples poorly, gives 2% of the conductivity.", "By the fitted force constants, the lowest optical mode at Γ is 98 cm⁻¹, with 52% of its kinetic energy on Te and 48% on Ba; and the lowest mode of the waves that double the cell, at X, is 42 cm⁻¹, moving the atoms mostly across the wavevector, with 51% of its kinetic energy on Te and 49% on Ba.", "A separate calculation of its harmonic spectrum, by frozen waves, found no imaginary mode at its own wavevectors."]}, "run_times": {"this_property": ["Drawing of randomly displaced supercells: 1 s on 4 vCPUs (AMD EPYC).", "r²SCAN+rVV10 single point, 34 runs: from 16 s (18 atoms, 2×2×2 k-mesh) to 78 s (22 atoms, 2×2×2 k-mesh) on 4 vCPUs (Intel Xeon), summing to 25 min.", "r²SCAN+rVV10 single point, 42 runs: from 7 s (32 atoms, 4 k-points) to 47 s (30 atoms, 18 k-points) on 16 vCPUs (Intel Xeon), summing to 11 min.", "r²SCAN DFPT permittivity and Born charges with their ground state (2 atoms, 6×6×6 k-mesh, further k-points of its own for the field's response): 15 s on 4 vCPUs (Intel Xeon).", "phono3py and FourPhonon, phonon Boltzmann transport with three-phonon scattering and randomly sampled four-phonon processes, after a fit of force constants to given forces (2 atoms, 9,261 three-phonon q-points): 2.4 min on 16 vCPUs (AMD EPYC).", "Together these used 5.1 vCPU-hours."]}}